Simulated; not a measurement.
{"formula": "CuZnO(AsO4)", "space_group": "Pnnm", "property": "electric field gradients and quadrupole couplings", "method": {"name": "r²SCAN", "program": "dft", "known_error": "In our tests on 74 crystals, 83 quadrupole couplings of various elements lay typically 10% from the measured ones, and within 25% four times in five, though small ones can be far off."}, "notes": ["The gradients are for atoms at rest. Vzz is the tensor's principal value of largest size. A coupling is the size of eQVzz/h, for the isotope's tabulated quadrupole moment Q (Stone, IAEA, INDC(NDS)-0833, 2021). A site's number counts its element's sites in the structure's order.", "The remaining notes are on the crystal's structure and ground state.", "The gap of an oxide of Zn, Cd, In or tetravalent Sn in r²SCAN is often half the real one."], "values": {"sites": {"Cu": {"Vzz_1e21_V_per_m2": -20.7, "asymmetry": 0.25, "Vzz_axis": "at 89° to its shortest bond (to O)", "isotope": "63Cu", "quadrupole_coupling_size_MHz": 110, "highest_NQR_line_MHz": 55.7}, "Zn": {"Vzz_1e21_V_per_m2": 4.14, "asymmetry": 0.63, "isotope": "67Zn", "quadrupole_coupling_size_MHz": 12.2, "highest_NQR_line_MHz": 3.43}, "As": {"Vzz_1e21_V_per_m2": 11.5, "asymmetry": 0.3, "isotope": "75As", "quadrupole_coupling_size_MHz": 86.1, "highest_NQR_line_MHz": 43.7}, "O1": {"Vzz_1e21_V_per_m2": -18.1, "asymmetry": 0.15, "isotope": "17O", "quadrupole_coupling_size_MHz": 11.2, "highest_NQR_line_MHz": 3.35}, "O2": {"Vzz_1e21_V_per_m2": -11.9, "asymmetry": 0.76, "isotope": "17O", "quadrupole_coupling_size_MHz": 7.38, "highest_NQR_line_MHz": 2.03}, "O3": {"Vzz_1e21_V_per_m2": 12.9, "asymmetry": 0.65, "isotope": "17O", "quadrupole_coupling_size_MHz": 7.97, "highest_NQR_line_MHz": 2.23}, "O4": {"Vzz_1e21_V_per_m2": 13.3, "asymmetry": 0.61, "isotope": "17O", "quadrupole_coupling_size_MHz": 8.23, "highest_NQR_line_MHz": 2.32}}}, "structure": {"cell": {"a": 8.566, "b": 8.685, "c": 5.723}, "sites": [["Cu", "4e", 0, 0, 0.2451], ["Zn", "4g", 0.3514, 0.1109, 0], ["As", "4g", 0.272, 0.7466, 0], ["O", "4g", 0.1155, 0.0671, 0], ["O", "4g", 0.3755, 0.5723, 0], ["O", "4g", 0.4049, 0.8898, 0], ["O", "8h", 0.1617, 0.7518, 0.239]], "relaxed_in": "r²SCAN", "starting_structure": "a calculated one from the Alexandria database"}, "ground_state": {"method": "r²SCAN", "program": "dft", "energy_above_hull_meV_per_atom": 51, "magnetic_order": "none"}, "notes_on_the_results": {"notes": ["By Löwdin's projections, Cu's d orbitals hold 9.15 electrons, and dxy + dx²−y² − (dxz + dyz)/2 − dz² is −0.74, with z along the axis of Vzz. These counts move charge from anions to cations, so they compare only between sites with like neighbours, and to about 0.03 electron. A positive imbalance makes Vzz more positive, but uneven p orbitals, which aren't counted, often outweigh it."]}, "run_times": {"this_property": ["r²SCAN single point with electric field gradients (32 atoms, 90 k-points): 18 s on 16 vCPUs (AMD EPYC).", "r²SCAN single point (32 atoms, 90 k-points): 24 s on 16 vCPUs (AMD EPYC).", "Together these used 11 vCPU-minutes."]}}